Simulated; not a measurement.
{"series": "CCH2OH* → CCHOH* + H*, on the clean faces of conductors", "what_changes": "the face", "about": "These values are gathered from the members' own records, and the series may have further members that aren't given here. A pair of members is compared in the methods that have both. The methods disagree on it if two put it in opposite orders, each by more than any stated margin, and it's otherwise too close to tell if one is within that margin. Signs are counted likewise. A percentage is null where the mean size is within the margin. Agreement between methods doesn't show that they're right.", "quantities": [{"quantity": "the reaction's energy, in eV", "methods_and_checks": ["Plane-wave PAW DFT. rev-vdW-DF2 made the structures and vibrations, from starts that learned potentials proposed, and r²SCAN+rVV10, optB88-vdW and RPBE are single points on those structures. optB88-vdW is close kin to rev-vdW-DF2, so their agreement shows little, and RPBE has no dispersion, so it binds large fragments too weakly. A star marks what is adsorbed. Each fragment is alone in its cell on a clean face, where a film that grows is crowded and rough. Energies are electronic, with no zero-point energy unless they say so. Against 9 binding energies of H, O and small molecules on Ru, Rh and Ir, derived from measurements, the mean absolute error was 0.33 eV (29% of the mean size) in rev-vdW-DF2, 0.49 (43%) in r²SCAN+rVV10, 0.33 (29%) in optB88-vdW and 0.29 (25%) in RPBE. In rev-vdW-DF2, all of them were too strong. RPBE's error is mostly that of NH₃ and two alkanes, which it binds too weakly or not at all. In rev-vdW-DF2, 7 differences between them of over 0.2 eV (0.61 on average) were 25% off, and 100% had the right sign. So rev-vdW-DF2 missed our pass mark (0.2 eV and 25%, with differences under 50% off and 85% right in sign). Trends between faces are barely tested. No measured case had a halogen, a precursor or a large ligand, or was on Mo or a compound."], "members": [{"member": "Ir(111)", "rev-vdW-DF2": -0.25, "r²SCAN+rVV10": -0.35, "optB88-vdW": -0.18, "RPBE": -0.08}, {"member": "Ru(0001)", "rev-vdW-DF2": -0.45, "r²SCAN+rVV10": -0.45, "optB88-vdW": -0.37, "RPBE": -0.45}], "agreement": {"margin": 0.05, "all methods but RPBE": {"on_each_member's_sign": {"agree": 2, "disagree": 0}, "on_each_pair's_order": {"agree": 1, "disagree": 0}}, "all methods": {"on_each_member's_sign": {"agree": 2, "disagree": 0}, "on_each_pair's_order": {"agree": 1, "disagree": 0}}, "r²SCAN+rVV10 against rev-vdW-DF2": {"on_each_member's_sign": {"agree": 2, "disagree": 0}, "on_each_pair's_order": {"agree": 1, "disagree": 0}, "mean_difference": -0.05, "mean_absolute_difference_as_percent_of_the_mean_size": 14.3, "mean_absolute_difference_in_changes_between_members_as_percent_of_their_mean_size": 50.0}, "optB88-vdW against rev-vdW-DF2": {"on_each_member's_sign": {"agree": 2, "disagree": 0}, "on_each_pair's_order": {"agree": 1, "disagree": 0}, "mean_difference": 0.075, "mean_absolute_difference_as_percent_of_the_mean_size": 21.4, "mean_absolute_difference_in_changes_between_members_as_percent_of_their_mean_size": 5.0}, "RPBE against rev-vdW-DF2": {"on_each_member's_sign": {"agree": 2, "disagree": 0}, "on_each_pair's_order": {"agree": 1, "disagree": 0}, "mean_difference": 0.085, "mean_absolute_difference_as_percent_of_the_mean_size": 24.3, "mean_absolute_difference_in_changes_between_members_as_percent_of_their_mean_size": 85.0}}}, {"quantity": "the barrier, as the rise from the reactants to the highest of them, the top and the products, in eV", "methods_and_checks": ["Plane-wave PAW DFT. rev-vdW-DF2 made the structures and vibrations, from starts that learned potentials proposed, and r²SCAN+rVV10, optB88-vdW and RPBE are single points on those structures. optB88-vdW is close kin to rev-vdW-DF2, so their agreement shows little, and RPBE has no dispersion, so it binds large fragments too weakly. A star marks what is adsorbed. Each fragment is alone in its cell on a clean face, where a film that grows is crowded and rough. Energies are electronic, with no zero-point energy unless they say so. Against 15 barriers of small molecules on Ru, Rh, Ir and NiAl, derived from measurements (three are those of functionals that match molecular beams, one of them RPBE), the mean absolute error was 0.41 eV (46% of the mean size) in rev-vdW-DF2, 0.50 (55%) in r²SCAN+rVV10, 0.35 (39%) in optB88-vdW and 0.16 (18%) in RPBE. On average rev-vdW-DF2 put the 7 from the gas 0.56 eV (77%) too low, the 5 splittings on the surface 0.29 eV (31%) too low and the 3 recombinations 0.28 eV (22%) too high. In rev-vdW-DF2, 29 differences between them of over 0.2 eV (0.87 on average) were 58% off, and 86% had the right sign. So rev-vdW-DF2 missed our pass mark (0.2 eV and 25%, with differences under 50% off and 85% right in sign). RPBE met it. Trends between faces are barely tested. No measured case had a halogen, a precursor or a large ligand, or was on Mo or a silicide."], "members": [{"member": "Ir(111)", "rev-vdW-DF2": 0.49, "r²SCAN+rVV10": 0.43, "optB88-vdW": 0.58, "RPBE": 0.65}, {"member": "Ru(0001)", "rev-vdW-DF2": 0.12, "r²SCAN+rVV10": 0.13, "optB88-vdW": 0.21, "RPBE": 0.12}], "agreement": {"margin": 0.05, "all methods but RPBE": {"on_each_member's_sign": {"agree": 2, "disagree": 0}, "on_each_pair's_order": {"agree": 1, "disagree": 0}}, "all methods": {"on_each_member's_sign": {"agree": 2, "disagree": 0}, "on_each_pair's_order": {"agree": 1, "disagree": 0}}, "r²SCAN+rVV10 against rev-vdW-DF2": {"on_each_member's_sign": {"agree": 2, "disagree": 0}, "on_each_pair's_order": {"agree": 1, "disagree": 0}, "mean_difference": -0.025, "mean_absolute_difference_as_percent_of_the_mean_size": 11.5, "mean_absolute_difference_in_changes_between_members_as_percent_of_their_mean_size": 18.9}, "optB88-vdW against rev-vdW-DF2": {"on_each_member's_sign": {"agree": 2, "disagree": 0}, "on_each_pair's_order": {"agree": 1, "disagree": 0}, "mean_difference": 0.09, "mean_absolute_difference_as_percent_of_the_mean_size": 29.5, "mean_absolute_difference_in_changes_between_members_as_percent_of_their_mean_size": 0.0}, "RPBE against rev-vdW-DF2": {"on_each_member's_sign": {"agree": 2, "disagree": 0}, "on_each_pair's_order": {"agree": 1, "disagree": 0}, "mean_difference": 0.08, "mean_absolute_difference_as_percent_of_the_mean_size": 26.2, "mean_absolute_difference_in_changes_between_members_as_percent_of_their_mean_size": 43.2}}}]}